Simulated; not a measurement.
{"series": "A free film of a compound in the phase zinc blende (F-43m) with (110) faces, 8 layers of cations thick, at its crystal's own lattice, bare", "what_changes": "the compound", "about": "These values are gathered from the members' own records, and the series may have further members that aren't given here. A pair of members is compared in the methods that have both. The methods disagree on it if two put it in opposite orders, each by more than any stated margin, and it's otherwise too close to tell if one is within that margin. Signs are counted likewise. A percentage is null where the mean size is within the margin. Agreement between methods doesn't show that they're right.", "quantities": [{"quantity": "the mean surface energy of its two faces, in J/m²", "methods_and_checks": ["Single points, in VASP unless another code is named, on r²SCAN+rVV10 structures that the learned potential PET-MAD searched, at 0 K with static nuclei. One-shot HSE06 is HSE06's energy and levels on r²SCAN+rVV10's orbitals, without self-consistency. r²SCAN+rVV10's bare surface energies, as means over Wulff shapes, against 17 measured on oxides, nearly all by calorimetry on powders: 28% off on average (our mark is 25%), and 7 are too large in size; the changes between them are 79% off (mark 50%), and 37 of 49 go the right way. This missed our marks. The measurements disagree too: monoclinic ZrO2 has 3.45 J/m² by its heat of solution (Radha et al., 2009), and 1.93 by that of adsorbing water (Drazin and Castro, 2015). r²SCAN+rVV10's shifts of the outer atoms, against 18 from diffraction on TiO2, Al2O3, MgO and ZnO: 64% off on average (our mark is 40%), and 12 are too large in size; 16 of 18 have the right sign. This missed our marks. A search with twice the effort, from another seed, found a lower form, by over 0.02 J/m², in 0 of 40 bare films that keep their phase. The largest gain was 0.00 J/m², or 0% of their mean surface energy. The records give the forms so found, but a film with no such start may have missed as much."], "members": [{"member": "AlN", "r²SCAN+rVV10": 2.748, "r²SCAN": 2.549, "PBEsol": 2.46, "LDA": 2.594, "one-shot HSE06": 2.461, "HSE06": 2.454}, {"member": "GaN", "r²SCAN+rVV10": 2.257, "r²SCAN": 2.029, "PBEsol": 1.937, "LDA": 2.122, "one-shot HSE06": 1.937, "HSE06": 1.931}, {"member": "ZnO", "r²SCAN+rVV10": 1.34, "r²SCAN": 1.156, "PBEsol": 1.036, "LDA": 1.2, "one-shot HSE06": 1.027, "HSE06": 1.024}], "agreement": {"margin": 0.02, "all methods": {"on_each_member's_sign": {"agree": 3, "disagree": 0}, "on_each_pair's_order": {"agree": 3, "disagree": 0}}, "r²SCAN against r²SCAN+rVV10": {"on_each_member's_sign": {"agree": 3, "disagree": 0}, "on_each_pair's_order": {"agree": 3, "disagree": 0}, "mean_difference": -0.204, "mean_absolute_difference_as_percent_of_the_mean_size": 9.6, "mean_absolute_difference_in_changes_between_members_as_percent_of_their_mean_size": 3.1}, "PBEsol against r²SCAN+rVV10": {"on_each_member's_sign": {"agree": 3, "disagree": 0}, "on_each_pair's_order": {"agree": 3, "disagree": 0}, "mean_difference": -0.304, "mean_absolute_difference_as_percent_of_the_mean_size": 14.4, "mean_absolute_difference_in_changes_between_members_as_percent_of_their_mean_size": 2.3}, "LDA against r²SCAN+rVV10": {"on_each_member's_sign": {"agree": 3, "disagree": 0}, "on_each_pair's_order": {"agree": 3, "disagree": 0}, "mean_difference": -0.143, "mean_absolute_difference_as_percent_of_the_mean_size": 6.8, "mean_absolute_difference_in_changes_between_members_as_percent_of_their_mean_size": 1.3}, "one-shot HSE06 against r²SCAN+rVV10": {"on_each_member's_sign": {"agree": 3, "disagree": 0}, "on_each_pair's_order": {"agree": 3, "disagree": 0}, "mean_difference": -0.307, "mean_absolute_difference_as_percent_of_the_mean_size": 14.5, "mean_absolute_difference_in_changes_between_members_as_percent_of_their_mean_size": 2.3}, "HSE06 against r²SCAN+rVV10": {"on_each_member's_sign": {"agree": 3, "disagree": 0}, "on_each_pair's_order": {"agree": 3, "disagree": 0}, "mean_difference": -0.312, "mean_absolute_difference_as_percent_of_the_mean_size": 14.8, "mean_absolute_difference_in_changes_between_members_as_percent_of_their_mean_size": 2.3}}}, {"quantity": "the film's energy over the compound's usual crystal, in meV per cation", "methods_and_checks": ["Single points, in VASP unless another code is named, on r²SCAN+rVV10 structures that the learned potential PET-MAD searched, at 0 K with static nuclei. One-shot HSE06 is HSE06's energy and levels on r²SCAN+rVV10's orbitals, without self-consistency. r²SCAN+rVV10's bare surface energies, as means over Wulff shapes, against 17 measured on oxides, nearly all by calorimetry on powders: 28% off on average (our mark is 25%), and 7 are too large in size; the changes between them are 79% off (mark 50%), and 37 of 49 go the right way. This missed our marks. The measurements disagree too: monoclinic ZrO2 has 3.45 J/m² by its heat of solution (Radha et al., 2009), and 1.93 by that of adsorbing water (Drazin and Castro, 2015). r²SCAN+rVV10's shifts of the outer atoms, against 18 from diffraction on TiO2, Al2O3, MgO and ZnO: 64% off on average (our mark is 40%), and 12 are too large in size; 16 of 18 have the right sign. This missed our marks. A search with twice the effort, from another seed, found a lower form, by over 0.02 J/m², in 0 of 40 bare films that keep their phase. The largest gain was 0.00 J/m², or 0% of their mean surface energy. The records give the forms so found, but a film with no such start may have missed as much."], "members": [{"member": "AlN", "r²SCAN+rVV10": 624.7, "r²SCAN": 583.2, "PBEsol": 561.2, "LDA": 590.1, "one-shot HSE06": 568.2, "HSE06": 566.8}, {"member": "GaN", "r²SCAN+rVV10": 518.1, "r²SCAN": 467.3, "PBEsol": 444.8, "LDA": 485.6, "one-shot HSE06": 450.8, "HSE06": 449.7}, {"member": "ZnO", "r²SCAN+rVV10": 322.6, "r²SCAN": 281.1, "PBEsol": 250.1, "LDA": 286.7, "one-shot HSE06": 256.9, "HSE06": 255.9}], "agreement": {"margin": 3.0, "all methods": {"on_each_member's_sign": {"agree": 3, "disagree": 0}, "on_each_pair's_order": {"agree": 3, "disagree": 0}}, "r²SCAN against r²SCAN+rVV10": {"on_each_member's_sign": {"agree": 3, "disagree": 0}, "on_each_pair's_order": {"agree": 3, "disagree": 0}, "mean_difference": -44.6, "mean_absolute_difference_as_percent_of_the_mean_size": 9.1, "mean_absolute_difference_in_changes_between_members_as_percent_of_their_mean_size": 3.1}, "PBEsol against r²SCAN+rVV10": {"on_each_member's_sign": {"agree": 3, "disagree": 0}, "on_each_pair's_order": {"agree": 3, "disagree": 0}, "mean_difference": -69.8, "mean_absolute_difference_as_percent_of_the_mean_size": 14.3, "mean_absolute_difference_in_changes_between_members_as_percent_of_their_mean_size": 3.2}, "LDA against r²SCAN+rVV10": {"on_each_member's_sign": {"agree": 3, "disagree": 0}, "on_each_pair's_order": {"agree": 3, "disagree": 0}, "mean_difference": -34.3, "mean_absolute_difference_as_percent_of_the_mean_size": 7.0, "mean_absolute_difference_in_changes_between_members_as_percent_of_their_mean_size": 1.1}, "one-shot HSE06 against r²SCAN+rVV10": {"on_each_member's_sign": {"agree": 3, "disagree": 0}, "on_each_pair's_order": {"agree": 3, "disagree": 0}, "mean_difference": -63.2, "mean_absolute_difference_as_percent_of_the_mean_size": 12.9, "mean_absolute_difference_in_changes_between_members_as_percent_of_their_mean_size": 3.6}, "HSE06 against r²SCAN+rVV10": {"on_each_member's_sign": {"agree": 3, "disagree": 0}, "on_each_pair's_order": {"agree": 3, "disagree": 0}, "mean_difference": -64.3, "mean_absolute_difference_as_percent_of_the_mean_size": 13.2, "mean_absolute_difference_in_changes_between_members_as_percent_of_their_mean_size": 3.5}}}, {"quantity": "the film's gap, in eV", "methods_and_checks": ["Single points, in VASP unless another code is named, on r²SCAN+rVV10 structures that the learned potential PET-MAD searched, at 0 K with static nuclei. One-shot HSE06 is HSE06's energy and levels on r²SCAN+rVV10's orbitals, without self-consistency. The crystals' ionisation energies in HSE06, one-shot or self-consistent, against 9 from photoemission on oxides and GaN: 7% off on average (our mark is 10%), and 3 are too large in size; the changes between them are 71% off (mark 50%), and 24 of 27 go the right way. This missed our marks. A search with twice the effort, from another seed, found a lower form, by over 0.02 J/m², in 0 of 40 bare films that keep their phase. The largest gain was 0.00 J/m², or 0% of their mean surface energy. The records give the forms so found, but a film with no such start may have missed as much. One-shot gaps are wider than self-consistent ones by 10% in TiO2, 32% in CeO2, and within 5% of them in our other compounds that had both."], "members": [{"member": "AlN", "r²SCAN+rVV10": 3.2, "one-shot HSE06": 3.97, "HSE06": 3.98}, {"member": "GaN", "r²SCAN+rVV10": 1.93, "one-shot HSE06": 2.8, "HSE06": 2.81}, {"member": "ZnO", "r²SCAN+rVV10": 1.38, "one-shot HSE06": 2.69, "HSE06": 2.64}], "agreement": {"margin": 0.05, "all methods": {"on_each_member's_sign": {"agree": 3, "disagree": 0}, "on_each_pair's_order": {"agree": 3, "disagree": 0}}, "one-shot HSE06 against r²SCAN+rVV10": {"on_each_member's_sign": {"agree": 3, "disagree": 0}, "on_each_pair's_order": {"agree": 3, "disagree": 0}, "mean_difference": 0.983, "mean_absolute_difference_as_percent_of_the_mean_size": 45.3, "mean_absolute_difference_in_changes_between_members_as_percent_of_their_mean_size": 29.7}, "HSE06 against r²SCAN+rVV10": {"on_each_member's_sign": {"agree": 3, "disagree": 0}, "on_each_pair's_order": {"agree": 3, "disagree": 0}, "mean_difference": 0.973, "mean_absolute_difference_as_percent_of_the_mean_size": 44.9, "mean_absolute_difference_in_changes_between_members_as_percent_of_their_mean_size": 26.4}}}, {"quantity": "the crystal's ionisation energy through the film's faces, as their mean, in eV", "methods_and_checks": ["Single points, in VASP unless another code is named, on r²SCAN+rVV10 structures that the learned potential PET-MAD searched, at 0 K with static nuclei. One-shot HSE06 is HSE06's energy and levels on r²SCAN+rVV10's orbitals, without self-consistency. The crystals' ionisation energies in HSE06, one-shot or self-consistent, against 9 from photoemission on oxides and GaN: 7% off on average (our mark is 10%), and 3 are too large in size; the changes between them are 71% off (mark 50%), and 24 of 27 go the right way. This missed our marks. A search with twice the effort, from another seed, found a lower form, by over 0.02 J/m², in 0 of 40 bare films that keep their phase. The largest gain was 0.00 J/m², or 0% of their mean surface energy. The records give the forms so found, but a film with no such start may have missed as much. One-shot gaps are wider than self-consistent ones by 10% in TiO2, 32% in CeO2, and within 5% of them in our other compounds that had both."], "members": [{"member": "AlN", "r²SCAN+rVV10": 6.47, "one-shot HSE06": 7.04, "HSE06": 6.92}, {"member": "GaN", "r²SCAN+rVV10": 6.16, "one-shot HSE06": 6.71, "HSE06": 6.57}, {"member": "ZnO", "r²SCAN+rVV10": 6.23, "one-shot HSE06": 7.28, "HSE06": 7.03}], "agreement": {"margin": 0.05, "all methods": {"on_each_member's_sign": {"agree": 3, "disagree": 0}, "on_each_pair's_order": {"agree": 2, "disagree": 1}}, "one-shot HSE06 against r²SCAN+rVV10": {"on_each_member's_sign": {"agree": 3, "disagree": 0}, "on_each_pair's_order": {"agree": 2, "disagree": 1}, "mean_difference": 0.723, "mean_absolute_difference_as_percent_of_the_mean_size": 11.5, "mean_absolute_difference_in_changes_between_members_as_percent_of_their_mean_size": 161.3}, "HSE06 against r²SCAN+rVV10": {"on_each_member's_sign": {"agree": 3, "disagree": 0}, "on_each_pair's_order": {"agree": 2, "disagree": 1}, "mean_difference": 0.553, "mean_absolute_difference_as_percent_of_the_mean_size": 8.8, "mean_absolute_difference_in_changes_between_members_as_percent_of_their_mean_size": 125.8}}}, {"quantity": "the mean surface stress, in N/m", "methods_and_checks": ["Single points, in VASP unless another code is named, on r²SCAN+rVV10 structures that the learned potential PET-MAD searched, at 0 K with static nuclei. One-shot HSE06 is HSE06's energy and levels on r²SCAN+rVV10's orbitals, without self-consistency. It hasn't been checked against measurements. A search with twice the effort, from another seed, found a lower form, by over 0.02 J/m², in 0 of 40 bare films that keep their phase. The largest gain was 0.00 J/m², or 0% of their mean surface energy. The records give the forms so found, but a film with no such start may have missed as much."], "members": [{"member": "AlN", "r²SCAN+rVV10": -0.91}, {"member": "GaN", "r²SCAN+rVV10": -0.55}, {"member": "ZnO", "r²SCAN+rVV10": -0.78}]}]}